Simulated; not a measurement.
{"formula": "CuInHfS3", "space_group": "Cmcm", "property": "dielectric response", "method": {"name": "r²SCAN perturbation theory, at 0 K", "program": "dft", "known_error": "In our tests against measurements, in r²SCAN, electronic permittivities over 5, in transition metals' compounds, were typically 16% too high (12 crystals), and static ones over 40 were from 6 to 130% too high, the largest worst (8, mostly measured at room temperature)."}, "notes": ["In our tests on crystals that have gaps under 1.5 eV and no Pb or Bi, the electronic permittivity was up to 40% off.", "Our six compounds of Cu had electronic permittivities 15 to 38% too high.", "The indices and the reflectance, at normal incidence, hold well below the gap and above the vibrations, and the polarisability is by Clausius and Mossotti's relation. A single permittivity is a mean over directions, and the single index and the reflectance follow from the mean electronic permittivity. The principal indices are listed lowest first, and the birefringence is their spread.", "Tensors have x along a and y in the plane of a and b, and a Born tensor is that of the atom at its site's listed position, with a row for each direction of the field. An element's sites are numbered in the structure's order.", "The listed frequencies are harmonic, at Γ and transverse, with each degenerate set given once. Stability away from Γ wasn't calculated.", "The values leave out spin–orbit coupling.", "The remaining notes are on the crystal's structure and ground state.", "r²SCAN puts Cu's and Ag's filled d levels too high, so such a compound's gap is typically 0.6 to 1.1 eV too narrow, and can close."], "caution": "Some of these results are doubtful; see the notes after them.", "values": {"static_permittivity": 61.9, "electronic_permittivity": 10.2, "ionic_permittivity": 51.7, "refractive_index": 3.19, "principal_refractive_indices": [3.039, 3.232, 3.285], "birefringence": 0.246, "reflectance_below_the_gap": 0.273, "electronic_polarisability_Å3_per_formula_unit": 22.6, "static_permittivity_tensor": [[56.6, 0, 0], [0, 40.8, 0], [0, 0, 88.2]], "electronic_permittivity_tensor": [[10.4, 0, 0], [0, 9.24, 0], [0, 0, 10.8]], "born_charges_e": [{"site": "Cu", "mean": 0.05, "tensor": [[0.1, 0, 0], [0, 0.29, 0], [0, 0, -0.24]]}, {"site": "In", "mean": 2.64, "tensor": [[2.18, 0, 0], [0, 3.6, 0], [0, 0, 2.14]]}, {"site": "Hf", "mean": 5.82, "tensor": [[6.93, 0, 0], [0, 3.27, 0.52], [0, -0.13, 7.26]]}, {"site": "S1", "mean": -2.81, "tensor": [[-1.69, 0, 0], [0, -2.02, 0], [0, 0, -4.72]]}, {"site": "S2", "mean": -2.85, "tensor": [[-3.76, 0, 0], [0, -2.56, 0.25], [0, 0.7, -2.22]]}], "infrared_active_frequencies_cm-1": [18, 28, 56, 69, 74, 89, 102, 133, 144, 206, 248, 248, 251, 262, 296, 315], "permittivity_that_each_adds": [14.6, 6.65, 9.5, 2.59, 1.36, 6.03, 0.04, 0.02, 7.36, 2.4, 0.1, 0.02, 0.8, 0.03, 0.12, 0.06], "other_optical_frequencies_cm-1": [25, 45, 48, 56, 80, 86, 117, 151, 223, 232, 236, 250, 253, 273, 301, 321, 347], "highest_polar_longitudinal_frequency_cm-1": 323}, "structure": {"cell": {"a": 3.681, "b": 14.044, "c": 9.741}, "sites": [["Cu", "4c", 0, 0.4585, 0.25], ["In", "4c", 0, 0.7368, 0.25], ["Hf", "4a", 0, 0, 0], ["S", "4c", 0, 0.0606, 0.25], ["S", "8f", 0, 0.377, 0.0483]], "relaxed_in": "r²SCAN", "starting_structure": "a calculated one from the Alexandria database"}, "ground_state": {"method": "r²SCAN", "program": "dft", "energy_above_hull_meV_per_atom": 41, "magnetic_order": "none"}, "notes_on_the_results": {"notes": ["The least direct gap is only 0.99 eV in r²SCAN, whose gaps are usually too narrow, so the electronic permittivity and the figures that grow with it may be too large. In our tests r²SCAN's ε∞ was 7% above measurement in GaAs, but 29% in Cu₂O, whose band edge has d states.", "Of the 51.7 that the ions add to the mean permittivity, 14.6 comes from the vibration at 18 cm⁻¹ (kinetic energy 74% In and 17% Hf), 9.50 from that at 56 cm⁻¹ (72% In and 14% S) and 7.36 from that at 144 cm⁻¹ (75% S and 21% Hf). The polar vibrations' mean frequency, weighted by what each adds and taken over inverse squares, is 30 cm⁻¹.", "The lowest optical vibration's kinetic energy is 74% In and 17% Hf, and the highest one's 99% S.", "The lowest frequency is too near zero to tell whether the crystal would distort, since for such a vibration a real one under 20 cm⁻¹ can't be told from an imaginary one.", "The structure's symmetry forbids piezoelectricity."]}, "run_times": {"this_property": ["r²SCAN DFPT Γ-point phonons, permittivity and Born charges with their ground state (12 atoms, 120 k-points, further k-points of its own for the field's response): 78 s on 16 vCPUs (AMD EPYC).", "r²SCAN DFPT Γ-point phonons with their ground state (12 atoms, 432 k-points): 2.0 min on 16 vCPUs (AMD EPYC).", "Together these used 53 vCPU-minutes."]}}